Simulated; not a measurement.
{"series": "Core levels after a step on amorphous SiO₂ with 4.1 OH per nm²: first NbL₅ binds at O–H and loses L as HL; and in this step the grafted group loses L as HL to another O–H", "what_changes": "the ligand L", "about": "These values are gathered from the members' own records, and the series may have further members that aren't given here. A pair of members is compared in the methods that have both. The methods disagree on it if two put it in opposite orders, each by more than any stated margin, and it's otherwise too close to tell if one is within that margin. Signs are counted likewise. A percentage is null where the mean size is within the margin. Agreement between methods doesn't show that they're right.", "quantities": [{"quantity": "Nb 3d5/2 binding energy from the clean face's vacuum level, in eV", "methods_and_checks": ["Plane-wave PAW DFT in VASP 6.6.1, as the difference of total energies with and without a core hole, corrected on a surface for the hole's periodic images. Each functional takes the same structure, which r²SCAN+rVV10 in our DFT code relaxed, mostly from a learned potential's proposal. Each element's binding energies are tied to one measured line, so the functionals' agreement on their size shows little, and it's their changes between members that test them. The runs have a frozen core, and on our test molecules r²SCAN's 2p shifts of Al, Si, P and S were on average 6 to 7% larger than all-electron PySCF's, by up to 0.6 eV, and some metals' were off by as large a share or more. A small shift whose initial- and final-state parts nearly cancel can be off by a larger one. A member with unlike atoms of an element gives the sort that its note names. Unless the quantity names an element, that atom can be of another element from one member to the next, as the one that binds comes first. Outside metals each face has its own zero, its vacuum level, so a change of binding energy between faces includes that of their potentials, and spectra wouldn't show it as it stands. Members can differ in their site and coverage, and their own records have the known errors."], "members": [{"member": "Cl", "note": "3d5/2 of Nb in Cl3Nb, bonded to 3 Cl, and to 2 O of the surface; its own record has a doubt; its sort is unchecked against measurements. Its energy was slow to settle, probably as electrons drifted into a level that the hole pulls down, so every functional's value may include some or all of that transfer.", "HSE06": 214.25, "PBEsol": 213.52}, {"member": "F", "note": "3d5/2 of Nb in F3Nb, bonded to 3 F, and to 3 O of the surface; its own record has a doubt; its sort is unchecked against measurements. Its energy was slow to settle, probably as electrons drifted into a level that the hole pulls down, so every functional's value may include some or all of that transfer.", "r²SCAN": 214.81, "HSE06": 215.05, "PBEsol": 214.15}]}, {"quantity": "shift from the substrate's own line, of a surface atom that the species has changed, in eV", "methods_and_checks": ["Plane-wave PAW DFT in VASP 6.6.1, as the difference of total energies with and without a core hole, corrected on a surface for the hole's periodic images. Each functional takes the same structure, which r²SCAN+rVV10 in our DFT code relaxed, mostly from a learned potential's proposal. Each element's binding energies are tied to one measured line, so the functionals' agreement on their size shows little, and it's their changes between members that test them. The runs have a frozen core, and on our test molecules r²SCAN's 2p shifts of Al, Si, P and S were on average 6 to 7% larger than all-electron PySCF's, by up to 0.6 eV, and some metals' were off by as large a share or more. A small shift whose initial- and final-state parts nearly cancel can be off by a larger one. A member with unlike atoms of an element gives the sort that its note names. Unless the quantity names an element, that atom can be of another element from one member to the next, as the one that binds comes first. Outside metals each face has its own zero, its vacuum level, so a change of binding energy between faces includes that of their potentials, and spectra wouldn't show it as it stands. Members can differ in their site and coverage, and their own records have the known errors."], "members": [{"member": "Cl", "note": "1s of surface O bonded to Si, and to Nb of the species; its sort is unchecked against measurements", "r²SCAN": -0.69, "HSE06": -0.62, "PBEsol": -0.61}, {"member": "F", "note": "1s of surface O bonded to Si, and to Nb of the species; the mean of 1 at -0.72 and 1 at -0.09 in r²SCAN; its sort is unchecked against measurements", "r²SCAN": -0.41, "HSE06": -0.33, "PBEsol": -0.37}], "agreement": {"margin": 0.1, "all methods": {"on_each_member's_sign": {"agree": 2, "disagree": 0}, "on_each_pair's_order": {"agree": 1, "disagree": 0}}, "HSE06 against r²SCAN": {"on_each_member's_sign": {"agree": 2, "disagree": 0}, "on_each_pair's_order": {"agree": 1, "disagree": 0}, "mean_difference": 0.075, "mean_absolute_difference_as_percent_of_the_mean_size": 13.6, "mean_absolute_difference_in_changes_between_members_as_percent_of_their_mean_size": 3.6}, "PBEsol against r²SCAN": {"on_each_member's_sign": {"agree": 2, "disagree": 0}, "on_each_pair's_order": {"agree": 1, "disagree": 0}, "mean_difference": 0.06, "mean_absolute_difference_as_percent_of_the_mean_size": 10.9, "mean_absolute_difference_in_changes_between_members_as_percent_of_their_mean_size": 14.3}}}]}